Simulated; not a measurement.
{"material": "amorphous SiO₂/largely crystalline HfO₂ with an oxide layer of 50% Al and 50% Dy, at 3.6×10¹⁴ cations/cm²", "family": "thinner and thicker dipole layers between amorphous silica and largely crystalline hafnia", "design": {"dopant": "Al", "codopant": "Dy", "share": 50, "cations": 4}, "added_cations_1e14_per_cm2": {"Al": 1.81, "Dy": 1.81}, "method": "Learned potentials made this structure. NEP89 quenched the two films, and PET-MAD relaxed them, and then, with every mass set to 25 u, melted the middle of the stack at 5000 K, held it at 3200 K for 4.5 ps, cooled it to 1400 K in 9 ps and then to 100 K, and relaxed it. r²SCAN in our DFT code at 500 eV (PAW, Γ point, dipole correction) then relaxed it for up to 12 steps, towards 0.12 eV/Å. Atoms tagged 0 stayed where the potentials put them, and those tagged 2 moved as one body. The undoped stacks' and crystalline oxides' values were calculated beforehand in our DFT code, with the same PAW files. A threshold shift is the vacuum step of a blank, which is the same stack with a layer of HfO₂, less this stack's. The learned potential is poor for open 4f shells, so it melted Y in place of Dy, and only the DFT relaxation tells the two apart. There Dy is trivalent, with its 4f electrons held in the core, so their levels are left out of the gap. The blank's layer has as many cations as this one. What HSE06 adds to the blank is taken from a blank with eight. No cell was tested for whether bonds still join the silica to the hafnia.", "check_against_measurements": "At this dose the method failed its check. With La, Al and Y, mean shifts from the blank were 0.165 V off, where predicting no shift gives 0.166, though the three came out in the measured order. From the stack with no layer, which wasn't the check's zero, they were 0.05 V off. The measured values were interpolated or scaled from other doses, and the other elements and quantities are unchecked at this one. Measured with Al alone, in other stacks: +40 mV for each 10¹⁴/cm² (Suarez-Segovia et al., IEEE Electron Device Letters), and +0.12 V for 0.56 nm of its oxide (Zheng et al., IEEE Transactions on Electron Devices, 2022). Measured with Dy alone, in other stacks: about −0.25 V from a 1 nm cap, of which an unknown share reached the interface (Van Elshocht et al., Journal of Vacuum Science and Technology B 27, 209, 2009).", "limits": "There is no silicon channel, gate metal or fixed charge, and the layer was put at the interface by hand. The potentials have no explicit long-range electrostatics. PET-MAD's energies favour large dipoles more than r²SCAN's do, so it probably exaggerates differences between layers. The slab's free faces can set its gap. The melt's height is fixed by an assumed volume for each oxide, which the added thickness mostly repeats.", "note": "This is one small glass. Its step scatters from glass to glass by 0.6 to 1.2 V, depending on the layer, so only the mean of many is a prediction. A state's shares are as our DFT code divides it among the atoms, and another division would give other shares.", "caution": "Some of these results are doubtful; see the notes after them.", "zero_of_the_shifts": "The blank only adds HfO₂ to HfO₂, which should shift nothing, yet its vacuum step lies 0.21 ± 0.05 V from that of the stack with no layer, for an unknown cause. So the zero of these shifts is unsure by about that much, and those from the blank were mostly more negative than the measured ones. This layer's mean shift is negative from the blank and positive from the stack with no layer, so the calculation doesn't show which way it moves a threshold.", "threshold_shift_of_all_cells_V": {"mean": -0.112, "standard_error": 0.088, "cells": 124, "mean_from_the_stack_with_no_layer": 0.103}, "r2SCAN": {"vacuum_step_hafnia_less_silica_eV": -1.733, "slab_gap_eV": 4.513, "highest_filled_state_shares": {"Si": 0.01, "O": 0.95, "Hf": 0.03, "Dy": 0.0, "Al": 0.01}, "lowest_empty_state_shares": {"Si": 0.0, "O": 0.39, "Hf": 0.61, "Dy": 0.0, "Al": 0.0}, "threshold_shift_V": -0.674, "largest_force_left_eV_per_angstrom": 0.065, "dopants": {"Al": {"effective_coordination_number": 4.29, "oxygen_bond_angstrom": 1.796, "share_of_its_oxygens_on_Si": 0.38, "share_of_its_oxygens_on_Hf": 0.75}, "Dy": {"effective_coordination_number": 5.15, "oxygen_bond_angstrom": 2.24, "share_of_its_oxygens_on_Si": 0.45, "share_of_its_oxygens_on_Hf": 0.73}}, "Si_O_Si_bridges": 43, "oxygens_on_one_Si": 10, "O_O_bonds": 0}, "structure_from_the_learned_potentials": {"cell_angstrom": [10.5, 10.5, 28.0], "elements": "Si O O O O O Si O O O O O Si Si O Si O O O Si O O O Si O Si Si Si O O Si Si O Si Si Si O O O Si Si O Si O O Si O O O O O Si O Si O O O O Si O Si O Si O O O O O O O O O O O O O O O Hf Hf O O O O O Hf Hf Hf Hf O O O O O O O Hf O Hf Hf O Hf O Hf Hf O O O O O Hf O O O O O O Hf O O O Hf O O Hf Hf O Hf O O Hf O Hf Hf O Hf O O O O O O Hf Hf Dy O Dy O O O Al O O Al", "tags": "1101111100111111100001001000011101100010000010000010101010100010111001111112221212212121112122112122222122211121121221121211111222122122111222111111111111", "positions_angstrom": [[0.365, 1.752, 11.922], [0.632, 5.038, 12.854], [5.498, 1.942, 8.022], [1.783, 7.243, 13.099], [7.376, 3.203, 13.633], [3.166, 7.28, 10.748], [2.241, 6.498, 9.657], [9.708, 6.985, 13.921], [8.62, 5.064, 6.922], [3.021, 6.167, 8.228], [3.484, 0.851, 14.15], [8.45, 4.158, 11.452], [3.033, 7.819, 12.286], [8.027, 2.797, 12.25], [3.261, 4.858, 12.186], [8.097, 6.757, 13.835], [5.878, 5.038, 11.366], [2.45, 4.68, 6.019], [6.457, 4.384, 8.251], [3.416, 8.642, 6.483], [3.221, 0.674, 7.662], [7.939, 5.875, 9.618], [1.993, 8.897, 7.279], [6.089, 3.212, 7.2], [1.299, 5.892, 15.302], [8.752, 9.887, 7.544], [2.376, 6.126, 6.714], [6.188, 8.374, 8.034], [5.011, 3.895, 6.196], [4.269, 1.593, 10.145], [1.727, 4.489, 11.795], [5.398, 1.584, 11.4], [9.232, 0.253, 6.245], [7.48, 5.38, 11.092], [0.703, 6.303, 13.871], [0.744, 7.982, 7.806], [3.233, 3.182, 8.015], [9.786, 8.64, 7.717], [1.022, 7.525, 9.328], [7.53, 5.58, 8.038], [8.826, 3.444, 6.823], [0.48, 1.343, 7.862], [0.002, 1.269, 6.303], [3.533, 9.895, 5.453], [1.591, 5.166, 10.318], [3.462, 3.5, 6.415], [7.404, 2.807, 6.352], [4.726, 8.61, 7.416], [8.807, 0.345, 8.864], [3.287, 2.171, 5.509], [5.1, 4.851, 13.999], [3.953, 1.818, 8.564], [1.065, 0.609, 12.819], [2.821, 0.724, 6.056], [1.489, 2.914, 11.824], [9.991, 2.781, 5.896], [6.985, 2.043, 11.21], [9.069, 2.975, 8.365], [4.785, 4.407, 12.439], [6.768, 6.92, 7.616], [9.789, 1.638, 8.922], [0.836, 6.633, 6.876], [2.339, 10.381, 13.558], [7.237, 9.408, 7.37], [4.519, 7.477, 12.936], [10.487, 1.563, 10.357], [9.413, 2.022, 12.59], [3.229, 7.18, 5.802], [1.272, 0.677, 5.542], [7.729, 6.615, 12.183], [7.597, 5.636, 14.884], [6.15, 8.49, 9.65], [0.869, 5.376, 18.493], [8.875, 5.408, 18.852], [8.815, 1.967, 18.886], [10.014, 5.449, 22.498], [1.957, 5.455, 22.537], [7.525, 3.707, 20.729], [2.274, 1.962, 17.416], [0.809, 0.199, 22.118], [3.714, 0.476, 16.813], [10.051, 3.698, 20.541], [1.958, 8.948, 22.537], [4.588, 9.099, 15.288], [4.759, 5.461, 22.479], [10.086, 0.381, 18.421], [3.389, 8.954, 21.003], [10.152, 3.658, 18.368], [2.218, 5.351, 16.996], [6.239, 0.059, 16.736], [4.76, 1.96, 22.481], [9.235, 8.986, 18.796], [10.051, 7.201, 20.541], [4.8, 7.206, 20.52], [1.063, 3.506, 16.829], [6.184, 5.462, 18.542], [8.642, 5.456, 21.025], [3.526, 3.699, 16.941], [8.642, 1.957, 21.025], [0.809, 7.201, 22.12], [7.527, 7.208, 20.73], [6.05, 0.209, 22.113], [4.759, 8.958, 22.477], [2.546, 9.056, 16.61], [0.811, 3.7, 22.12], [2.271, 0.201, 20.719], [4.799, 3.704, 20.524], [8.814, 0.43, 16.829], [1.324, 7.714, 17.446], [3.625, 5.52, 18.808], [6.052, 3.708, 22.112], [8.704, 3.622, 16.907], [3.654, 8.95, 18.625], [7.199, 5.458, 22.542], [6.099, 2.012, 18.425], [2.274, 3.704, 20.722], [10.014, 8.957, 22.497], [5.169, 7.282, 14.946], [7.058, 8.034, 14.116], [1.961, 1.95, 22.537], [6.243, 3.946, 16.524], [6.052, 7.208, 22.109], [6.286, 7.155, 16.673], [1.268, 0.052, 17.318], [4.98, 7.18, 18.356], [7.666, 5.435, 17.037], [2.915, 9.42, 12.348], [3.39, 1.953, 21.005], [7.202, 1.96, 22.547], [7.523, 0.21, 20.731], [4.968, 3.794, 18.35], [7.199, 8.96, 22.543], [3.39, 5.456, 21.005], [5.046, 0.094, 18.421], [2.271, 7.204, 20.718], [8.641, 8.959, 21.024], [6.204, 8.872, 18.681], [0.851, 2.006, 18.837], [3.622, 1.97, 18.918], [4.798, 0.207, 20.524], [10.019, 1.95, 22.494], [10.05, 0.197, 20.538], [10.218, 7.09, 18.426], [7.363, 1.92, 16.897], [7.702, 8.938, 17.036], [5.53, 0.103, 11.996], [6.122, 8.621, 11.733], [1.84, 9.446, 14.814], [4.826, 2.787, 12.367], [3.738, 6.923, 16.505], [6.116, 3.583, 14.747], [8.95, 7.072, 16.894], [5.891, 1.882, 15.262], [4.792, 0.463, 15.32]]}, "structure_after_r2SCAN": {"cell_angstrom": [10.5, 10.5, 28.0], "elements": "Si O O O O O Si O O O O O Si Si O Si O O O Si O O O Si O Si Si Si O O Si Si O Si Si Si O O O Si Si O Si O O Si O O O O O Si O Si O O O O Si O Si O Si O O O O O O O O O O O O O O O Hf Hf O O O O O Hf Hf Hf Hf O O O O O O O Hf O Hf Hf O Hf O Hf Hf O O O O O Hf O O O O O O Hf O O O Hf O O Hf Hf O Hf O O Hf O Hf Hf O Hf O O O O O O Hf Hf Dy O Dy O O O Al O O Al", "tags": "1101111100111111100001001000011101100010000010000010101010100010111001111112221212212121112122112122222122211121121221121211111222122122111222111111111111", "positions_angstrom": [[0.299, 1.83, 11.9], [0.52, 5.155, 12.64], [5.498, 1.942, 8.022], [1.837, 7.276, 12.843], [7.346, 3.138, 13.757], [3.196, 7.269, 10.566], [2.19, 6.473, 9.593], [9.723, 7.225, 13.616], [8.62, 5.064, 6.922], [3.021, 6.167, 8.228], [3.278, 0.89, 13.888], [8.33, 4.352, 11.632], [3.06, 7.907, 12.039], [7.982, 2.921, 12.315], [3.177, 4.933, 12.024], [8.115, 6.988, 13.616], [5.818, 5.208, 11.191], [2.45, 4.68, 6.019], [6.457, 4.384, 8.251], [3.416, 8.642, 6.483], [3.221, 0.674, 7.662], [8.018, 5.871, 9.572], [1.993, 8.897, 7.279], [6.089, 3.212, 7.2], [1.209, 6.019, 15.034], [8.752, 9.887, 7.544], [2.376, 6.126, 6.714], [6.188, 8.374, 8.034], [5.011, 3.895, 6.196], [4.272, 1.709, 10.172], [1.643, 4.518, 11.677], [5.392, 1.734, 11.421], [9.232, 0.253, 6.245], [7.438, 5.535, 11.034], [0.666, 6.452, 13.605], [0.744, 7.982, 7.806], [3.233, 3.182, 8.015], [9.786, 8.64, 7.717], [0.973, 7.513, 9.327], [7.53, 5.58, 8.038], [8.826, 3.444, 6.823], [0.48, 1.343, 7.862], [0.002, 1.269, 6.303], [3.533, 9.895, 5.453], [1.524, 5.111, 10.173], [3.462, 3.5, 6.415], [7.404, 2.807, 6.352], [4.726, 8.61, 7.416], [8.807, 0.345, 8.864], [3.287, 2.171, 5.509], [5.034, 5.086, 13.799], [3.953, 1.818, 8.564], [0.886, 0.556, 12.651], [2.821, 0.724, 6.056], [1.471, 2.944, 11.864], [9.991, 2.781, 5.896], [6.973, 2.194, 11.214], [9.069, 2.975, 8.365], [4.719, 4.626, 12.246], [6.768, 6.92, 7.616], [9.789, 1.638, 8.922], [0.836, 6.633, 6.876], [2.204, 10.36, 13.3], [7.237, 9.408, 7.37], [4.565, 7.606, 12.656], [10.446, 1.662, 10.349], [9.382, 2.166, 12.586], [3.229, 7.18, 5.802], [1.272, 0.677, 5.542], [7.659, 6.868, 11.991], [7.584, 5.791, 14.521], [6.164, 8.548, 9.641], [0.759, 5.416, 18.12], [8.775, 5.47, 18.431], [8.728, 2.021, 18.464], [9.913, 5.513, 22.063], [1.856, 5.519, 22.102], [7.424, 3.77, 20.294], [2.189, 2.003, 16.994], [0.708, 0.263, 21.683], [3.628, 0.476, 16.482], [9.95, 3.762, 20.106], [1.857, 9.012, 22.103], [4.462, 9.106, 14.963], [4.658, 5.525, 22.044], [9.978, 0.439, 17.976], [3.288, 9.017, 20.568], [10.058, 3.704, 17.942], [2.144, 5.386, 16.674], [6.17, 0.098, 16.269], [4.659, 2.024, 22.046], [9.135, 9.05, 18.342], [9.95, 7.264, 20.106], [4.699, 7.269, 20.086], [0.986, 3.572, 16.426], [6.095, 5.506, 18.169], [8.541, 5.52, 20.59], [3.456, 3.752, 16.506], [8.54, 2.02, 20.59], [0.708, 7.265, 21.685], [7.426, 7.272, 20.295], [5.949, 0.273, 21.678], [4.658, 9.022, 22.042], [2.48, 9.081, 16.296], [0.71, 3.764, 21.685], [2.17, 0.265, 20.285], [4.698, 3.768, 20.09], [8.733, 0.519, 16.369], [1.284, 7.753, 17.155], [3.528, 5.566, 18.401], [5.95, 3.771, 21.678], [8.611, 3.676, 16.499], [3.596, 8.994, 18.251], [7.098, 5.522, 22.107], [6.031, 2.053, 17.958], [2.172, 3.768, 20.288], [9.913, 9.021, 22.062], [5.098, 7.271, 14.676], [7.13, 8.28, 13.976], [1.86, 2.014, 22.102], [6.132, 4.022, 16.143], [5.95, 7.272, 21.675], [6.234, 7.191, 16.325], [1.18, 0.091, 16.917], [4.93, 7.224, 17.983], [7.594, 5.478, 16.641], [2.849, 9.496, 12.051], [3.29, 2.017, 20.571], [7.101, 2.024, 22.112], [7.422, 0.274, 20.296], [4.887, 3.827, 17.931], [7.098, 9.024, 22.108], [3.288, 5.52, 20.57], [5.022, 0.138, 18.003], [2.17, 7.267, 20.283], [8.54, 9.023, 20.589], [6.154, 8.935, 18.233], [0.759, 2.055, 18.395], [3.529, 2.063, 18.489], [4.697, 0.27, 20.089], [9.918, 2.014, 22.059], [9.948, 0.261, 20.103], [10.122, 7.149, 18.013], [7.256, 1.988, 16.375], [7.649, 8.999, 16.518], [5.511, 0.292, 12.1], [6.2, 8.828, 11.7], [1.729, 9.367, 14.496], [4.879, 3.0, 12.392], [3.685, 6.942, 16.149], [5.791, 3.566, 14.436], [8.893, 7.115, 16.466], [5.545, 1.942, 14.975], [4.644, 0.442, 14.961]]}, "notes_on_the_results": {"known_limit": "Where our DFT code holds a lanthanide's 4f shell in the core, it uses pslibrary's PAW files with an added f projector. That projector was set by agreement with VASP, so a repeat in VASP isn't wholly independent. "}, "run_times": ["melt and quench of 2 cells with the learned potential PET-MAD, 64 runs (154 atoms): 1,965 to 4,939 s each on 4 vCPUs (AMD EPYC, Intel Xeon).", "r²SCAN relaxation in our DFT code, 126 runs (154 atoms): 100 to 594 s each on 16 vCPUs (AMD EPYC, Intel Xeon).", "HSE06 single point in our DFT code, 4 runs (154 atoms): 413 to 609 s each on 16 vCPUs (AMD EPYC)."]}